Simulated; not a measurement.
{"formula": "TaON", "space_group": "P2_1/c", "property": "lattice thermal conductivity", "of": {"temperature_K": 300}, "method": {"name": "the phonons' Boltzmann equation with three-phonon, four-phonon and isotope scattering, and wave-like tunnelling between branches, on forces from r²SCAN", "program": "Our DFT code, phono3py 4.13 and FourPhonon 1.3, with our own scripts for the force constants", "known_error": "In our test of r²SCAN near 300 K on 44 crystals that are bonded in three dimensions, it lay typically 13% above single crystals' measured values and 50% above polycrystals', and one in ten was off by a factor of 2."}, "notes": ["The crystal is taken as perfectly ordered, and any mixing of its elements on one kind of site, as in a solid solution, would usually lower the conductivity, and greatly if their masses differ widely.", "The conductivity is a mean over directions, for the perfect lattice as it is at 0 K, whether or not that survives to this temperature.", "The force constants were fitted to the forces in 118 randomly displaced supercells, with Born charges found by perturbation theory in our DFT code with r²SCAN.", "The strongest bonds set the cubic forces' share, which says little of a loosely held atom.", "The carriers' medians are weighted by the heat that each mode carries, and that of the free path needn't be the product of the other two. These medians follow whichever modes still carry the heat, so more scattering can raise them.", "Branches are counted from the lowest at each wavevector.", "The phonons' mesh has 729 wavevectors, and a listed mode's share of the heat is that of all its equivalent wavevectors together. The modes nearest Γ also stand for the longer waves that the mesh misses, so their shares, and those of the lowest frequencies, depend on the mesh.", "Tunnelling between branches is in the conductivity, and is left out of the shares of the heat and of the medians. Tunnelling isn't calculated again for any figure in grains, with one isotope or without four-phonon scattering.", "The grains' walls are taken to scatter every phonon.", "Wavevectors q are in the reciprocal axes of the conventional cell.", "The values leave out spin–orbit coupling.", "The remaining notes are on the crystal's structure and ground state.", "The gap in r²SCAN is typically 20 to 30% too narrow, by our tests."], "caution": "The crystal's structure or ground state is in some doubt; see the notes after the results.", "values": {"conductivity_W_per_m_K": 24, "conductivity_by_axis_W_per_m_K": {"a": 24, "b": 25, "c": 24}, "principal_conductivities_W_per_m_K": [23, 25, 25], "isotopically_pure_conductivity_W_per_m_K": 24, "conductivity_in_100_nm_grains_W_per_m_K": 14, "lattice_thermal_diffusivity_mm2_per_s": 8.9, "isochoric_heat_capacity_MJ_per_m3_K": 2.75, "heat_carriers": {"median_free_path_nm": 70, "median_speed_km_per_s": 3.2, "median_lifetime_ps": 19, "percent_of_heat_capacity_that_carries_half_the_heat": 1.6}, "frequency_below_which_heat_is_carried_cm-1": {"50%": 88, "90%": 230}, "percent_of_heat_by_frequency_cm-1": {"0 to 50": 22, "50 to 100": 35, "100 to 150": 18, "150 to 200": 11, "200 to 250": 5, "250 to 300": 2, "300 to 350": 2, "350 to 400": 0, "over 400": 5}, "percent_of_heat_by_branch": {"1": 22, "2": 26, "3": 22, "4": 2, "5": 3, "6": 2, "7 to 36": 23}, "modes_that_carry_the_most_heat": [{"branch": 3, "at": "q = (1/9, 0, 0)", "equivalent_wavevectors": 2, "frequency_cm-1": 51, "speed_km_per_s": 6.7, "lifetime_ps": 82, "percent_of_heat": 2.5}, {"branch": 3, "at": "q = (0, 1/9, 0)", "equivalent_wavevectors": 2, "frequency_cm-1": 53, "speed_km_per_s": 7.0, "lifetime_ps": 71, "percent_of_heat": 2.4}, {"branch": 3, "at": "q = (0, 0, 1/9)", "equivalent_wavevectors": 2, "frequency_cm-1": 49, "speed_km_per_s": 6.7, "lifetime_ps": 79, "percent_of_heat": 2.3}, {"branch": 2, "at": "q = (1/9, 1/9, 0)", "equivalent_wavevectors": 4, "frequency_cm-1": 41, "speed_km_per_s": 3.7, "lifetime_ps": 120, "percent_of_heat": 2.0}, {"branch": 2, "at": "q = (0, 1/9, 1/9)", "equivalent_wavevectors": 4, "frequency_cm-1": 40, "speed_km_per_s": 3.8, "lifetime_ps": 110, "percent_of_heat": 1.8}, {"branch": 2, "at": "q = (1/9, 0, −1/9)", "equivalent_wavevectors": 2, "frequency_cm-1": 37, "speed_km_per_s": 4.3, "lifetime_ps": 140, "percent_of_heat": 1.6}, {"branch": 2, "at": "q = (0, 0, 1/9)", "equivalent_wavevectors": 2, "frequency_cm-1": 23, "speed_km_per_s": 3.8, "lifetime_ps": 160, "percent_of_heat": 1.6}, {"branch": 3, "at": "q = (0, 1/9, 1/9)", "equivalent_wavevectors": 4, "frequency_cm-1": 67, "speed_km_per_s": 6.2, "lifetime_ps": 33, "percent_of_heat": 1.5}], "heat_capacity_weighted_anharmonic_linewidth_percent_of_frequency": 0.87, "cubic_forces_at_classical_thermal_displacements_percent_of_harmonic": 11, "four_phonon_percent_of_heat_carrying_phonons_scattering": 2, "tunnelling_percent_of_conductivity": 1}, "structure": {"cell": {"a": 4.971, "b": 5.035, "c": 5.186, "beta": 99.63}, "sites": [["Ta", "4e", 0.2069, 0.0453, 0.2839], ["O", "4e", 0.4378, 0.1742, 0.653], ["N", "4e", 0.0558, 0.744, 0.5211]], "relaxed_in": "r²SCAN", "starting_structure": "a measured one from the Crystallography Open Database"}, "ground_state": {"method": "r²SCAN", "program": "our DFT code", "energy_above_hull_meV_per_atom": 0, "magnetic_order": "none"}, "notes_on_the_results": {"notes": ["The direction of the lowest principal value lies 34° from c.", "The conductivity would be 2% higher without four-phonon scattering, and unchanged in the relaxation-time approximation.", "Our own correction for the longest sound waves, which phono3py's mesh samples poorly, gives 12% of the conductivity.", "A separate calculation of its harmonic spectrum, by frozen waves, found no imaginary mode at its own wavevectors.", "The remaining notes are on the crystal's structure and ground state.", "Only estimates put some other structures of this formula higher, so one may still be lower. They rest partly on a stored DFT result in ABINIT's r²SCAN, shifted by a fit to the scale of our DFT code's r²SCAN, and partly on a structure that a learned potential relaxed, and DFT didn't."]}, "run_times": {"this_property": ["Drawing of randomly displaced supercells: 1 s on 4 vCPUs (AMD EPYC).", "Our DFT code, r²SCAN single point, 42 runs: from 6 s (36 atoms, 24 k-points) to 67 s (60 atoms, 12 k-points) on 16 vCPUs, summing to 9.1 min.", "Our DFT code, r²SCAN single point, 80 runs: from 7 s (36 atoms, 2×2×2 k-mesh) to 33 s (60 atoms, 6 k-points) on 4 vCPUs (AMD EPYC), summing to 19 min.", "Our DFT code, r²SCAN DFPT permittivity and Born charges with their ground state (12 atoms, 120 k-points, 480-point k-mesh for the field's response in a reduced basis): 1.7 min on 16 vCPUs (AMD EPYC).", "phono3py and FourPhonon, phonon Boltzmann transport with three-phonon scattering and randomly sampled four-phonon processes, after a fit of force constants to given forces (12 atoms, 729 three-phonon q-points): 6.7 min on 16 vCPUs (AMD EPYC).", "Together these used 6.0 vCPU-hours."]}}